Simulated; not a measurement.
{"formula": "Ba4YPu3O12", "space_group": "Im-3m", "property": "magnetic ground state among collinear orders", "method": {"name": "r²SCAN", "program": "dft", "known_error": "On compounds of Ce, Yb and the actinides in our tests, it told rightly whether a magnet has a net moment or is an antiferromagnet in 29 of 41, and gave moments to 30 of 43 that have no magnetic order."}, "notes": ["The moments are spins alone, and a site's is that within a sphere whose radius is about 0.4 of its atom's shortest bond.", "A label such as O2 counts that element's sites, in the structure's order.", "The values with spin–orbit coupling rest on a further run, with no atom moved and the spins started along c. All the others leave it out. A small change in an actinide's spin doesn't show that the coupling matters little.", "A partly filled 5f shell has several states in r²SCAN, and a calculation can end in one that is up to 0.1 eV per atom above the lowest, with another gap and another ranking of the magnetic orders.", "The moments on plutonium are the spins alone, without the orbital moment, which opposes the spin and is usually as large or larger. The real moments on plutonium, and their order, may be quite different, or they may vanish.", "r²SCAN can give a metal moments that are too large, or that the real one lacks, and can choose the wrong order."], "caution": "Some of these results are doubtful; see the notes after them.", "structure": {"cell": {"a": 8.736}, "sites": [["Ba", "8c", 0.25, 0.25, 0.25], ["Y", "2a", 0, 0, 0], ["Pu", "6b", 0, 0.5, 0.5], ["O", "12d", 0.25, 0, 0.5], ["O", "12e", 0.2558, 0, 0]], "relaxed_in": "r²SCAN", "starting_structure": "a calculated one from the Alexandria database"}, "values": {"magnetic_order": "antiferromagnetic", "kind_of_order_is_decided_in_this_method": true, "net_moment_μB_per_formula_unit": 0.0, "site_moments_μB": {"Pu": [3.28, -3.28], "O2": [0.05, -0.05]}, "with_spin_orbit": {"sizes_of_spin_moments_μB": {"Pu": 3.11}}, "without_it_on_the_same_k_points": {"sizes_of_spin_moments_μB": {"Pu": 3.28}}, "list_of_orders_from_another_structure_or_filling": [{"order": "the ground state's order (spins opposed in all of the Pu–Pu pairs at 4.37 Å)", "energy_meV_per_magnetic_atom": -84}, {"order": "spins opposed in 2/3 of the Pu–Pu pairs at 4.37 Å", "energy_meV_per_magnetic_atom": -75}, {"order": "spins opposed in 1/3 of the Pu–Pu pairs at 4.37 Å", "energy_meV_per_magnetic_atom": -65}, {"order": "parallel spins", "energy_meV_per_magnetic_atom": 0}]}, "ground_state": {"method": "r²SCAN", "program": "dft", "energy_above_hull_meV_per_atom": 37}, "notes_on_the_results": {"notes": ["By their coarse meshes of k-points, the list's energies can be several meV off.", "Spins are opposed in all of the Pu–Pu pairs at 4.37 Å and in none at 6.18 Å. The spins form alternating (111) layers, 2.5 Å apart. The pairs that O bridges at over 140° are Pu–O–Pu at 4.37 Å (180°), all opposed.", "This is the lowest state found from 12 collinear starts. The list's distances and energies, per Pu, are from rougher runs with fewer k-points, on the structure to which parallel spins first relaxed. With the full k-points, and relaxed only where that promised a gain, this state lies 9.6 meV per Pu below parallel spins. Relaxing this order promised next to no gain, so its structure is the one to which the parallel start relaxed.", "Parallel spins gain 74 meV per Pu on leaving the crystal's symmetry, under which the electrons share a degenerate level's orbitals equally. That comes from filling some of those orbitals rather than others, together with the distortion, and mostly from the filling if the atoms hardly move. The comparison of the orders allows for it.", "Spin–orbit coupling, which the search of orders leaves out, splits an f shell's levels by itself, so the real crystal may gain nothing by distorting.", "The list is from before parallel spins gained 74 meV per Pu, so its differences hold much of that gain, and aren't couplings of the spins.", "The ground state's Fermi level lies less than 0.1 eV above a gap of about 0.6 eV, with 4 electrons between them for every 40 atoms, and less than 0.1 eV below a gap of about 1.1 eV, with 2 holes between them for every 40 atoms. r²SCAN puts the filled 5f levels of plutonium too high and the empty ones too low, which can close a gap. Such salts are usually insulators, so the real crystal may well have a gap."]}}